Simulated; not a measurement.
{"property": "hyperfine couplings of a paramagnetic defect, as ESR and ENDOR would see them", "host": "monoclinic HfO₂", "formula": "HfO2", "defect": "Cr on a site of Hf", "symbol": "Cr_Hf", "charge": -2, "spin_S": "2", "method": "Every coupling is calculated by DFT, and not measured, in the plane-wave PAW program VASP 6.6.1 (a patched build), with the tensors as in Szász, Hornos, Marsman and Gali (Phys. Rev. B 88, 075202). Each is under its method's name: the screened hybrid HSE06; DD-PBE0, an unscreened hybrid with a share of 1/ε∞ = 0.22 of exact exchange (with ε∞ from r²SCAN in our DFT code); the meta-GGA r²SCAN; or the GGA PBEsol. With less exact exchange a trapped carrier tends to spread further. The cell has 144 sites, on r²SCAN's lattice from our DFT code, with the Γ point alone, a cutoff of 400 eV and the PAW files Cr_pv, Hf_sv and O. The starting structure and the spin came from an earlier search over sites, shapes and spins, in r²SCAN and HSE06 in our DFT code. HSE06 relaxed it at that spin, aiming at forces under 0.05 eV/Å. Each method was then made self-consistent at that one structure and spin, from HSE06's orbitals. The contact term includes VASP's perturbative term for the core's polarisation at Cr and O, which VASP finds with a GGA's potential in every method. It leaves out the frozen core's polarisation at Hf. No quadrupole coupling is given for Hf, as the field gradient there depends too much on the PAW file or on spin–orbit coupling. No zero-field splitting is given, since this method can't give one for spins on heavier atoms or on separate anions. The calculation is scalar-relativistic, with no spin–orbit coupling, and so has no g shift and no orbital term. It has no vibrations either. Nuclear spins, moments and abundances are from EasySpin's table, after Stone (IAEA INDC(NDS)-0658 and 0650).", "lab_check": "For transition-metal guests' own nuclei, the method missed its check against 28 measured couplings: HSE06's median error in a coupling's size was 39%, with 8 within 30%. DD-PBE0's was 39%, r²SCAN's 51% and PBEsol's 48%. Even the 16 d³ and d⁵ ions of V to Fe, which have little orbital moment, were all too small in size in HSE06, by 30 to 57%. The 5 d⁷ and d⁸ ions of Co, Ni and Cu, whose orbital term is left out, were all too large, by 15 to 216%. For nuclei other than transition-metal guests' own, the method passed its check against 73 measured couplings of 45 centres: HSE06's median error in a coupling's size was 7%, with 65 within 30%. DD-PBE0's was 7%, r²SCAN's 10% and PBEsol's 19%. HSE06's median error in 16 measured quadrupole couplings' sizes was 8%, and 58 of 71 centres had the point group of their source's model. Signs weren't checked, and many of the measured values were read from abstracts or from others' tables. Another 8 measured centres have no finished calculation.", "known_error": "In tests in HSE06 on a few centres, the largest coupling of the atom with the most spin changed by up to 7% in a cell twice as large (5 centres, in SiC, AlN, Si₃N₄ and HfO₂), by up to 3% with a higher cutoff and finer grids (9 centres), and by under 1% when relaxed further (10). In the first two of those tests, weaker couplings changed by up to 11% and 6%. All of those were at the Γ point. For five more centres in smaller cells of InGaZnO₄, In₂O₃ and ZnO, three of them at a mean-value point, the higher cutoff and finer grids changed none by over 4%. In narrower gaps the spin reaches further, and the errors are larger: for Se⁺ in Si, in PBEsol, 512 sites on a mesh changed the nearest Si's coupling by about 20%, and a weaker one by over a factor of two. Each PAW file was tested on a few small radicals or free ions, against all-electron X2C in PySCF in the same functional, with the coupling's operator by our own code. Each isotope below has VASP's error in a for the worst test with s-like spin, and for the worst with pure p or d spin, whose a comes from polarisation alone, where there was such a test. Those errors are percentages of the all-electron HSE06 value, and a positive one lies on the side away from zero. With p or d spin, much of r²SCAN's and PBEsol's difference from HSE06 in a is this error in the core's treatment, so b and the atoms' spins compare the functionals more fairly. The field gradients weren't tested in that way. Quadrupole couplings of B, Zn, Ga, Ge and In may be somewhat off. Searching 47 defects again, with three times the random moves, found a state that was over 0.1 eV lower at 5 of their 154 stable charges (3%), all in oxides.", "definitions": "Couplings are for H = S·A·I, with the state's whole spin S, and include the sign of the isotope's magnetic moment. The isotropic part a is the contact term. The axial part b is half of the dipolar principal value of largest size, so an axial tensor has a + 2b along its axis and a − b across it. At g = 2, 28.0 MHz splits a line by 1 mT. Vzz is the electric field gradient's principal value of largest size, and η is |Vxx − Vyy|/|Vzz|. In the methods other than HSE06, b and Vzz are from the principal values whose axes lie nearest to HSE06's. An atom's spin is the net spin, in electrons, of all the space that is nearer to it than to any other atom, so a vacancy's is shared among its neighbours. The parts by angular momentum are those within its PAW sphere, which misses much of a diffuse orbital and can take in some of a neighbour's. Places are in Å from the defect's middle. They and the axes are in the Cartesian frame of the primitive cell below. A small v is a vacancy.", "notes": ["Spin lies in the d shell of Cr. Except in high-spin d⁵ and octahedral d³, the missing orbital term can change its couplings by up to a factor of three, or even their sign."], "structure_in_HSE06": {"in_words": "One Cr lies 0.47 Å from a 7-fold site of Hf, with 4 O at 1.98 to 2.13 Å.", "atoms_as_element_x_y_z_spin": ["Cr 0.00 0.00 0.00 3.71", "O 1.00 1.69 -0.29 0.04", "O 1.59 -1.01 0.68 0.03", "O -0.90 -1.51 -1.05 0.04", "O -1.34 1.10 -1.23 0.02", "O 0.55 0.73 2.44 0.03", "O -1.40 -1.61 1.67 0.02", "O -1.93 1.27 1.52 0.02"]}, "spin_on_all_atoms_by_element": {"HSE06": {"Cr": 3.71, "Hf": 0.04, "O": 0.24}, "DD-PBE0": {"Cr": 3.7, "Hf": 0.05, "O": 0.25}, "r²SCAN": {"Cr": 3.67, "Hf": 0.07, "O": 0.26}, "PBEsol": {"Cr": 3.59, "Hf": 0.1, "O": 0.31}}, "isotopes": {"⁵³Cr": {"I": "3/2", "γ/2π_MHz/T": -2.411, "Q_barn": -0.15, "natural_abundance_percent": 9.501, "tests_on_radicals": {"with pure d spin": {"all_electron_a_in_HSE06_MHz": 62.9, "VASP's_error_percent": {"HSE06": 1, "r²SCAN": 27, "PBEsol": 7}}}}, "¹⁷O": {"I": "5/2", "γ/2π_MHz/T": -5.774, "Q_barn": -0.0256, "natural_abundance_percent": 0.038, "tests_on_radicals": {"with s-like spin": {"all_electron_a_in_HSE06_MHz": -275, "VASP's_error_percent": {"HSE06": 3, "r²SCAN": 15, "PBEsol": 6}}, "with pure p spin": {"all_electron_a_in_HSE06_MHz": -58.8, "VASP's_error_percent": {"HSE06": 5, "r²SCAN": 69, "PBEsol": 19}}, "VASP's_error_in_b_in_HSE06_percent": 2}}, "¹⁷⁷Hf": {"I": "7/2", "γ/2π_MHz/T": 1.728, "Q_barn": 3.37, "natural_abundance_percent": 18.6, "tests_on_radicals": {"with pure d spin": "none", "with s-like spin": {"all_electron_a_in_HSE06_MHz": 511, "VASP's_error_percent": {"HSE06": 10, "r²SCAN": 10, "PBEsol": 12}}, "VASP's_error_in_b_in_HSE06_percent": -7}}}, "about_the_shells": "No symmetry was imposed on the runs. The approximate point group has those of the crystal's operations that keep the nearby atoms within 0.07 Å (0.2 Å in a flexible network, if its bonds match), and the main spins and their couplings within 15%, in HSE06 or on a mesh if one was run. Spins and tensors are averaged over it, since the supercell and its k-point often have less symmetry than the defect. Where they split like nuclei by more than that, the group found is too low. A shell is the nuclei of one element that lie about as far from the defect's middle and whose principal values match within about 5% of the largest, by symmetry or by chance. Its values are their mean, and its place, neighbours and axis are those of one of them. Only the defect's own atoms, those with the most spin and the most strongly coupled are given, and none that lies nearly as close to the defect's image in the next cell. The values are for one frozen structure, whose spin can be gathered on fewer atoms than ESR finds. A real centre that hops or tunnels between like distortions shows their average, and one on another of the host's sites may differ.", "approximate_point_group": "C1", "shells": [{"nucleus": "⁵³Cr", "count": 1, "role": "the defect's own and the one with the most spin in HSE06", "place_Å": "0.00 0.00 0.00", "neighbours": "4 O at 1.98 to 2.13 Å", "spin_on_each_atom": {"HSE06": 3.712, "DD-PBE0": 3.703, "r²SCAN": 3.668, "PBEsol": 3.593}, "spin_in_its_sphere_in_HSE06": {"s": 0.053, "p": 0.027, "d": 3.578}, "isotropic_a_MHz": {"HSE06": 17.9, "DD-PBE0": 17.3, "r²SCAN": 11.0, "PBEsol": 11.8}, "core's_part_of_a_in_HSE06_MHz": 51.9, "axial_b_MHz": {"HSE06": -5.28, "DD-PBE0": -5.24, "r²SCAN": -4.92, "PBEsol": -4.78}, "principal_values_in_HSE06_MHz": [25.2, 21.2, 7.33], "axis_of_b_in_HSE06": "-0.43 0.07 0.90", "quadrupole_coupling_eQVzz/h_MHz": {"HSE06": -11.5, "DD-PBE0": -11.3, "r²SCAN": -10.8, "PBEsol": -9.13}, "η_in_HSE06": 0.06}, {"nucleus": "¹⁷O", "count": 1, "place_Å": "0.55 0.73 2.44", "from_the_nearest_atom_with_the_most_spin_Å": 2.61, "neighbours": "2 Hf at 1.95 to 1.96 Å", "spin_on_each_atom": {"HSE06": 0.025, "DD-PBE0": 0.026, "r²SCAN": 0.027, "PBEsol": 0.03}, "spin_in_its_sphere_in_HSE06": {"s": 0.002, "p": 0.011}, "isotropic_a_MHz": {"HSE06": -4.98, "DD-PBE0": -5.05, "r²SCAN": -5.84, "PBEsol": -5.42}, "core's_part_of_a_in_HSE06_MHz": 0.42, "axial_b_MHz": {"HSE06": -0.99, "DD-PBE0": -0.99, "r²SCAN": -1.03, "PBEsol": -0.99}, "principal_values_in_HSE06_MHz": [-6.95, -4.03, -3.96], "axis_of_b_in_HSE06": "0.21 0.28 0.94", "quadrupole_coupling_eQVzz/h_MHz": {"HSE06": 1.03, "DD-PBE0": 1.01, "r²SCAN": 0.98, "PBEsol": 0.81}, "η_in_HSE06": 0.45}, {"nucleus": "¹⁷O", "count": 1, "place_Å": "-1.40 -1.61 1.67", "from_the_nearest_atom_with_the_most_spin_Å": 2.71, "neighbours": "3 Hf at 2.06 to 2.15 Å", "spin_on_each_atom": {"HSE06": 0.023, "DD-PBE0": 0.024, "r²SCAN": 0.025, "PBEsol": 0.028}, "spin_in_its_sphere_in_HSE06": {"s": 0.002, "p": 0.008}, "isotropic_a_MHz": {"HSE06": -4.92, "DD-PBE0": -5.02, "r²SCAN": -5.89, "PBEsol": -5.62}, "core's_part_of_a_in_HSE06_MHz": 0.26, "axial_b_MHz": {"HSE06": -0.79, "DD-PBE0": -0.79, "r²SCAN": -0.82, "PBEsol": -0.76}, "principal_values_in_HSE06_MHz": [-6.5, -4.14, -4.12], "axis_of_b_in_HSE06": "-0.48 -0.62 0.63", "quadrupole_coupling_eQVzz/h_MHz": {"HSE06": -0.63, "DD-PBE0": -0.64, "r²SCAN": -0.74, "PBEsol": -0.74}, "η_in_HSE06": 0.93}, {"nucleus": "¹⁷O", "count": 1, "place_Å": "-1.93 1.27 1.52", "from_the_nearest_atom_with_the_most_spin_Å": 2.76, "neighbours": "3 Hf at 2.05 to 2.17 Å", "spin_on_each_atom": {"HSE06": 0.024, "DD-PBE0": 0.025, "r²SCAN": 0.027, "PBEsol": 0.031}, "spin_in_its_sphere_in_HSE06": {"s": 0.002, "p": 0.011}, "isotropic_a_MHz": {"HSE06": -3.93, "DD-PBE0": -4.01, "r²SCAN": -4.85, "PBEsol": -4.58}, "core's_part_of_a_in_HSE06_MHz": 0.42, "axial_b_MHz": {"HSE06": -0.92, "DD-PBE0": -0.93, "r²SCAN": -0.99, "PBEsol": -0.95}, "principal_values_in_HSE06_MHz": [-5.78, -3.07, -2.94], "axis_of_b_in_HSE06": "0.71 -0.42 -0.57", "quadrupole_coupling_eQVzz/h_MHz": {"HSE06": 0.92, "DD-PBE0": 0.88, "r²SCAN": 0.74, "PBEsol": 0.66}, "η_in_HSE06": 0.19}, {"nucleus": "¹⁷O", "count": 1, "place_Å": "1.59 -1.01 0.68", "from_the_nearest_atom_with_the_most_spin_Å": 2.0, "neighbours": "2 Hf at 1.99 to 2.07 Å and 1 Cr at 2.00 Å", "spin_on_each_atom": {"HSE06": 0.03, "DD-PBE0": 0.03, "r²SCAN": 0.028, "PBEsol": 0.033}, "spin_in_its_sphere_in_HSE06": {"s": -0.002, "p": -0.006}, "isotropic_a_MHz": {"HSE06": 2.94, "DD-PBE0": 2.85, "r²SCAN": 1.84, "PBEsol": 3.1}, "core's_part_of_a_in_HSE06_MHz": -0.14, "axial_b_MHz": {"HSE06": 0.28, "DD-PBE0": 0.29, "r²SCAN": 0.41, "PBEsol": 0.5}, "principal_values_in_HSE06_MHz": [3.51, 2.76, 2.55], "axis_of_b_in_HSE06": "0.93 -0.35 0.07", "quadrupole_coupling_eQVzz/h_MHz": {"HSE06": 0.63, "DD-PBE0": 0.61, "r²SCAN": 0.54, "PBEsol": 0.57}, "η_in_HSE06": 0.95}, {"nucleus": "¹⁷O", "count": 1, "place_Å": "1.42 0.71 -2.90", "from_the_nearest_atom_with_the_most_spin_Å": 3.31, "neighbours": "3 Hf at 2.05 to 2.13 Å", "spin_on_each_atom": {"HSE06": 0.013, "DD-PBE0": 0.013, "r²SCAN": 0.016, "PBEsol": 0.018}, "spin_in_its_sphere_in_HSE06": {"s": 0.001, "p": 0.005}, "isotropic_a_MHz": {"HSE06": -1.17, "DD-PBE0": -1.21, "r²SCAN": -1.71, "PBEsol": -1.51}, "core's_part_of_a_in_HSE06_MHz": 0.2, "axial_b_MHz": {"HSE06": -0.52, "DD-PBE0": -0.53, "r²SCAN": -0.6, "PBEsol": -0.55}, "principal_values_in_HSE06_MHz": [-2.21, -0.66, -0.64], "axis_of_b_in_HSE06": "-0.49 -0.32 0.81", "quadrupole_coupling_eQVzz/h_MHz": {"HSE06": -0.75, "DD-PBE0": -0.72, "r²SCAN": -0.62, "PBEsol": -0.59}, "η_in_HSE06": 0.99}, {"nucleus": "¹⁷O", "count": 1, "place_Å": "1.00 1.69 -0.29", "from_the_nearest_atom_with_the_most_spin_Å": 1.98, "neighbours": "2 Hf at 1.97 to 2.08 Å and 1 Cr at 1.98 Å", "spin_on_each_atom": {"HSE06": 0.042, "DD-PBE0": 0.043, "r²SCAN": 0.043, "PBEsol": 0.049}, "spin_in_its_sphere_in_HSE06": {"s": -0.001, "p": 0.002}, "isotropic_a_MHz": {"HSE06": 0.58, "DD-PBE0": 0.51, "r²SCAN": -0.64, "PBEsol": 0.82}, "core's_part_of_a_in_HSE06_MHz": 0.19, "axial_b_MHz": {"HSE06": 0.64, "DD-PBE0": 0.65, "r²SCAN": 0.71, "PBEsol": 0.75}, "principal_values_in_HSE06_MHz": [1.85, -0.62, 0.51], "quadrupole_coupling_eQVzz/h_MHz": {"HSE06": 0.94, "DD-PBE0": 0.92, "r²SCAN": 0.84, "PBEsol": 0.88}, "η_in_HSE06": 0.87}, {"nucleus": "¹⁷⁷Hf", "count": 2, "place_Å": "-2.40 -2.52 0.01", "from_the_nearest_atom_with_the_most_spin_Å": 3.48, "neighbours": "7 O at 2.04 to 2.28 Å", "spin_on_each_atom": {"HSE06": 0.004, "DD-PBE0": 0.004, "r²SCAN": 0.006, "PBEsol": 0.008}, "spin_in_its_sphere_in_HSE06": {"d": 0.004}, "isotropic_a_MHz": {"HSE06": 1.53, "DD-PBE0": 1.58, "r²SCAN": 1.59, "PBEsol": 2.03}, "axial_b_MHz": {"HSE06": 0.09, "DD-PBE0": 0.09, "r²SCAN": 0.09, "PBEsol": 0.1}, "principal_values_in_HSE06_MHz": [1.71, 1.46, 1.41], "axis_of_b_in_HSE06": "0.77 0.61 -0.17"}], "agreement_between_methods": {"about": "Each is against HSE06. The overlap is 1 − Σ|s − s′|/Σ(|s| + |s′|) over all atoms, and is 1 where their spins are the same. The counts and the mean are over the shells above that have a principal value of 5 MHz or more in HSE06, and the mean is of the changes' sizes, in the principal value whose axis lies nearest to that of HSE06's largest. DD-PBE0 has nearly HSE06's share of exact exchange in this host, so their agreement is little test.", "DD-PBE0": {"overlap_of_the_atoms'_spins": 1.0, "shells_with_the_same_sign_of_a": "4 of 4", "same_strongest_shell": true, "mean_change_in_the_largest_principal_value_percent": 2}, "r²SCAN": {"overlap_of_the_atoms'_spins": 0.99, "shells_with_the_same_sign_of_a": "4 of 4", "same_strongest_shell": true, "mean_change_in_the_largest_principal_value_percent": 19}, "PBEsol": {"overlap_of_the_atoms'_spins": 0.97, "shells_with_the_same_sign_of_a": "4 of 4", "same_strongest_shell": true, "mean_change_in_the_largest_principal_value_percent": 14}}, "host_crystal": {"space_group": "P2_1/c", "primitive_cell_Å": ["5.1136 0.0000 -0.0068", "0.0000 5.1816 0.0000", "-0.8647 0.0000 5.2237"], "supercell_matrix": [[-1, 2, -1], [1, 2, 1], [2, -1, -1]], "nearest_image_Å": 12.4}, "run_times": ["a rough start in PBEsol or PBEsol+U, an HSE06 relaxation, and the couplings in HSE06 and then in the three other methods, in VASP (144 atoms): 6,788 s on 16 vCPUs (AMD EPYC)."]}